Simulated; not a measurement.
{"series": "Loss of Me from GaMeₙ(NMe2)₃₋ₙ as a radical, in the gas", "what_changes": "the number of Me ligands, n", "about": "These values are gathered from the members' own records, and the series may have further members that aren't given here. A pair of members is compared in the methods that have both. The methods disagree on it if two put it in opposite orders, each by more than any stated margin, and it's otherwise too close to tell if one is within that margin. Signs are counted likewise. A percentage is null where the mean size is within the margin. Agreement between methods doesn't show that they're right.", "quantities": [{"quantity": "the reaction's enthalpy at 298 K, in kJ/mol", "methods_and_checks": ["Single points, in Gaussian bases, on PBE0-D3(BJ) structures, with shared vibrational and spin–orbit terms. CCSD(T) is in a triple-zeta basis, with MP2's correction to quadruple zeta. A member may never have been made. The check that follows covers only the members that are marked as within it. On 36 measured main-group bond enthalpies (nearly all to H, halogens or alkyls, and none of them to Ga or In), ωB97M-V is off by a mean of 10 kJ/mol (3.1%), and passes the marks that were set beforehand."], "members": [{"member": "GaMe(NMe2)2", "ωB97M-V": 324.6, "PBE0-D3(BJ)": 312.0, "r²SCAN-D4": 291.7, "ωB97M(2)": 327.2, "CCSD(T)": 325.8}, {"member": "GaMe2(NMe2)", "ωB97M-V": 323.8, "PBE0-D3(BJ)": 312.2, "r²SCAN-D4": 296.4, "ωB97M(2)": 326.0, "CCSD(T)": 324.0}, {"member": "GaMe3", "ωB97M-V": 317.3, "PBE0-D3(BJ)": 307.4, "r²SCAN-D4": 292.7, "ωB97M(2)": 321.5, "CCSD(T)": 319.2}], "agreement": {"margin": 4.0, "all methods": {"on_each_member's_sign": {"agree": 3, "disagree": 0}, "on_each_pair's_order": {"agree": 0, "disagree": 0, "too_close_to_tell": 3}}, "PBE0-D3(BJ) against ωB97M-V": {"on_each_member's_sign": {"agree": 3, "disagree": 0}, "on_each_pair's_order": {"agree": 2, "disagree": 0, "too_close_to_tell": 1}, "mean_difference": -11.4, "mean_absolute_difference_as_percent_of_the_mean_size": 3.5, "mean_absolute_difference_in_changes_between_members_as_percent_of_their_mean_size": 37.0}, "r²SCAN-D4 against ωB97M-V": {"on_each_member's_sign": {"agree": 3, "disagree": 0}, "on_each_pair's_order": {"agree": 0, "disagree": 0, "too_close_to_tell": 3}, "mean_difference": -28.3, "mean_absolute_difference_as_percent_of_the_mean_size": 8.8, "mean_absolute_difference_in_changes_between_members_as_percent_of_their_mean_size": 113.7}, "ωB97M(2) against ωB97M-V": {"on_each_member's_sign": {"agree": 3, "disagree": 0}, "on_each_pair's_order": {"agree": 2, "disagree": 0, "too_close_to_tell": 1}, "mean_difference": 3.0, "mean_absolute_difference_as_percent_of_the_mean_size": 0.9, "mean_absolute_difference_in_changes_between_members_as_percent_of_their_mean_size": 27.4}, "CCSD(T) against ωB97M-V": {"on_each_member's_sign": {"agree": 3, "disagree": 0}, "on_each_pair's_order": {"agree": 2, "disagree": 0, "too_close_to_tell": 1}, "mean_difference": 1.1, "mean_absolute_difference_as_percent_of_the_mean_size": 0.3, "mean_absolute_difference_in_changes_between_members_as_percent_of_their_mean_size": 23.3}}}, {"quantity": "the length of the bond that breaks, in Å", "methods_and_checks": ["Relaxed in PBE0-D3(BJ), in the DFT code. On 33 measured gas-phase bond lengths, PBE0-D3(BJ) is off by a mean of 0.009 Å (0.5%), and passes the marks that were set beforehand."], "members": [{"member": "GaMe(NMe2)2", "PBE0-D3(BJ)": 1.949}, {"member": "GaMe2(NMe2)", "PBE0-D3(BJ)": 1.957}, {"member": "GaMe3", "PBE0-D3(BJ)": 1.965}]}]}